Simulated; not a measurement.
{"reaction": "Hf(vinyl)(NMe2)3 → Hf(NMe2)3 + vinyl", "what": "Loss of vinyl from tris(dimethylamido)(vinyl)hafnium as a radical, in the gas", "ligands": {"vinyl": "vinyl", "NMe2": "dimethylamido"}, "about": "Each species is calculated as one uncharged molecule in vacuum, in its lowest form found, whatever its form in a real solid, liquid or vapour. Molecules are chosen to fill series, and some have never been made.", "series": ["Loss of vinyl from M(vinyl)(NMe2)3 as a radical, in the gas", "Loss of X from Hf(NMe2)3X as a radical, in the gas", "Loss of vinyl from Hf(vinyl)Z3 as a radical, in the gas"], "method": {"program": "The DFT code, in Gaussian basis sets, with all electrons and scalar relativity (X2C).", "structures": "Shapes, conformers and spins were searched with the learned potential OrbMol-v2. The lowest few of each spin were then relaxed in PBE0-D3(BJ), which also gave the harmonic vibrations. That used x2c-TZVPPall on C and H, and the energies' basis on other atoms.", "energies": "Single points on those structures, each with a search for lower electronic states, in x2c-TZVPPall (quadruple zeta from K on) with added diffuse functions, and with no counterpoise correction. Open shells are unrestricted, and so is a singlet where that lowers it. Each species has the spin that is lowest in ωB97M-V, which is the main method. ωB97M(2) is a double hybrid. Its second-order term can fail badly for a partly filled d shell, above all in the first row.", "CCSD(T)": "On restricted Hartree–Fock orbitals, in x2c-TZVPPall, plus MP2's change on going to x2c-QZVPPall with added diffuse functions. Hf to Hg instead have cc-pwCVTZ-PP and cc-pwCVQZ-PP, with core potentials. The valence is correlated, with any shells just under it, and the rest is frozen. It isn't extrapolated to a complete basis.", "thermal_terms": "An ideal gas at 1 bar, of rigid rotors with PBE0-D3(BJ)'s unscaled harmonic vibrations. The entropy of modes under about 100 cm⁻¹ is damped by Grimme's formula. Only one conformer counts, so entropies and free energies of floppy molecules are rough. All the methods share these terms, and the spin–orbit shift.", "charges_and_bond_orders": "Intrinsic charges and spin populations come from the DFT code's own form of intrinsic atomic orbitals, and bond orders are Wiberg–Mayer indices in similar orbitals.", "spin_orbit_coupling": "Its shift is that of self-consistent two-component PBE0, in a triple-zeta basis with spin–orbit core potentials on heavy atoms. A light degenerate radical has its first-order lowering instead, and a free F, Cl or Br atom has its hydride's shift plus that lowering (an atom's from the DFT code's built-in PBE atom)."}, "check_against_measurements": "This reaction counts as unchecked, as the check had too few cases like it. On 30 measured transition metals' bond enthalpies (nearly all to F, Cl or methyl, and none of them to Zr or Hf), ωB97M-V is off by a mean of 18 kJ/mol (4.8%), and passes the marks that were set beforehand.", "check_of_the_search": "Of 139 random reactions that were searched again, with 2.5 times the effort and other random starts, 0 of 263 species and 2 of 32 saddles came out over 4 kJ/mol lower. The largest fall in a barrier was 41 kJ/mol (13%). The reaction enthalpies moved by a mean of 0.1 kJ/mol (0.04%). That leaves out 1 whose repeat hadn't ended.", "products_less_reactants": {"enthalpy_at_298_K_kJ_per_mol": {"ωB97M-V": 379.0, "PBE0-D3(BJ)": 359.5, "r²SCAN-D4": 345.8, "ωB97M(2)": 379.0, "CCSD(T)": 371.7}, "agreement": "The 5 values agree on its sign. They span 33 kJ/mol, or 9% of ωB97M-V's.", "its_parts_kJ_per_mol": {"ωB97M-V electronic energy": 388.6, "spin–orbit shift": 0.4, "PBE0-D3(BJ) zero-point energy": -11.6, "heating to 298 K": 1.6}, "PBE0-D3(BJ)_entropy_at_298_K_J_per_mol_K": 169, "ωB97M-V_Gibbs_energy_at_1_bar_kJ_per_mol": {"298 K": 329, "500 K": 293, "700 K": 258}, "D3(BJ)_dispersion's_part_of_PBE0's_value_kJ_per_mol": 15.8}, "the_broken_bond_in_PBE0-D3(BJ)": {"ligand": "vinyl", "distances_Å": {"Hf–C": 2.234}, "bond_order": 0.76, "relaxed_force_constant_N_per_m": 186, "ligand's_intrinsic_charge_e": -0.45, "ligand's_Bader_charge_e": -0.63, "electronic_energy_to_part_the_unrelaxed_fragments_kJ_per_mol": 405, "their_relaxation_afterwards_kJ_per_mol": {"the rest": -7, "the ligand": -28}}, "ceilings_on_the_rate": {"method": "A rough ceiling, as no path was searched: the equilibrium constant, times the rate at which the two products would rejoin if every collision of hard spheres 5 Å across did so, and at most kT/h. A barrier to rejoining, a change of spin or the need to line up makes the real rate lower, perhaps by powers of ten. It's the forward rate alone, in the high-pressure limit, so a small molecule at a reactor's pressure can be far slower, and a surface far faster. The rates aren't checked against measurements, and an error of 10 kJ/mol changes one 8-fold at 300 °C. The methods share their entropies, whose error can be tenfold too, and isn't in the spread.", "200 °C": {"log10_of_the_rate_per_s": {"ωB97M-V": -23.0, "PBE0-D3(BJ)": -20.8, "r²SCAN-D4": -19.3, "ωB97M(2)": -23.0, "CCSD(T)": -22.2}, "spread_across_methods_in_powers_of_ten": 3.7, "in_ωB97M-V": {"set_by": "the products' parting", "ΔH_kJ_per_mol": 378, "log10_of_the_prefactor_of_exp(−ΔH/RT)_per_s": 18.7}}, "300 °C": {"log10_of_the_rate_per_s": {"ωB97M-V": -15.7, "PBE0-D3(BJ)": -13.9, "r²SCAN-D4": -12.6, "ωB97M(2)": -15.7, "CCSD(T)": -15.0}, "spread_across_methods_in_powers_of_ten": 3.0, "in_ωB97M-V": {"set_by": "the products' parting", "ΔH_kJ_per_mol": 377, "log10_of_the_prefactor_of_exp(−ΔH/RT)_per_s": 18.6}}, "400 °C": {"log10_of_the_rate_per_s": {"ωB97M-V": -10.6, "PBE0-D3(BJ)": -9.0, "r²SCAN-D4": -8.0, "ωB97M(2)": -10.6, "CCSD(T)": -10.0}, "spread_across_methods_in_powers_of_ten": 2.6, "in_ωB97M-V": {"set_by": "the products' parting", "ΔH_kJ_per_mol": 375, "log10_of_the_prefactor_of_exp(−ΔH/RT)_per_s": 18.6}}}, "species": [{"species": "Hf(vinyl)(NMe2)3", "name": "tris(dimethylamido)(vinyl)hafnium", "formula": "C8H21HfN3", "spin": "singlet", "starts_relaxed": {"by the learned potential": 40, "by DFT, until clearly higher": 1}, "in_PBE0-D3(BJ)": {"bonds_to_the_centre": [{"ligand": "vinyl", "count": 1, "distances_Å": {"Hf–C": 2.234}, "bond_order": 0.76, "relaxed_force_constant_N_per_m": 186, "ligand's_intrinsic_charge_e": -0.45}, {"ligand": "NMe2", "count": 3, "distances_Å": {"Hf–N": 2.02}, "bond_order": 1.01, "relaxed_force_constant_N_per_m": 313, "ligand's_intrinsic_charge_e": -0.3}], "angles_degrees": {"C–Hf–N": [107, 108], "N–Hf–N": [111, 112]}, "centre's_charge_e": {"intrinsic": 1.35, "Bader": 2.39}, "dipole_moment_D": 1.41, "highest_filled_level_eV": -6.09, "orbital_gap_eV": 5.73, "zero_point_energy_kJ_per_mol": 747.3, "entropy_at_298_K_J_per_mol_K": 599, "strongest_harmonic_infrared_bands_[cm⁻¹,km/mol]": [[984, 308], [1217, 134], [1296, 160], [2970, 578], [3008, 250]], "atoms_Å": "Hf 0.000 0.000 0.000; C -2.428 -1.090 1.692; C -1.312 -0.357 1.773; H -3.095 -1.265 2.537; H -2.741 -1.563 0.762; H -1.112 0.059 2.766; C 2.927 -1.231 0.138; N 1.917 -0.299 0.560; C 2.364 0.564 1.629; H 3.824 -0.717 -0.237; H 3.248 -1.885 0.961; H 2.550 -1.866 -0.667; H 1.568 1.257 1.934; H 2.650 -0.004 2.525; H 3.226 1.177 1.332; C -0.476 -2.689 -1.064; N -0.570 -1.298 -1.440; C -1.098 -1.112 -2.764; H -0.078 -2.795 -0.046; H -1.457 -3.185 -1.071; H 0.188 -3.253 -1.734; H -2.108 -1.536 -2.864; H -1.154 -0.049 -3.008; H -0.468 -1.596 -3.524; C -1.639 2.252 -0.939; N -0.279 1.912 -0.590; C 0.620 3.028 -0.711; H -1.725 2.583 -1.984; H -2.304 1.388 -0.814; H -2.038 3.052 -0.301; H 1.636 2.734 -0.440; H 0.324 3.863 -0.059; H 0.649 3.416 -1.739"}}, {"species": "Hf(NMe2)3", "name": "tris(dimethylamido)hafnium", "formula": "C6H18HfN3", "spin": "doublet", "⟨S²⟩_in_ωB97M-V": 0.752, "starts_relaxed": {"by the learned potential": 32, "by DFT, until clearly higher": 1}, "in_PBE0-D3(BJ)": {"bonds_to_the_centre": [{"ligand": "NMe2", "count": 3, "distances_Å": {"Hf–N": 2.024}, "bond_order": 1.01, "relaxed_force_constant_N_per_m": 302, "ligand's_intrinsic_charge_e": -0.33}], "angles_degrees": {"N–Hf–N": [120]}, "centre's_charge_e": {"intrinsic": 0.98, "Bader": 1.86}, "centre's_intrinsic_spin_population": 1.04, "dipole_moment_D": 0.32, "highest_filled_level_eV": -4.0, "orbital_gap_eV": 3.04, "zero_point_energy_kJ_per_mol": 639.5, "entropy_at_298_K_J_per_mol_K": 534, "strongest_harmonic_infrared_bands_[cm⁻¹,km/mol]": [[984, 354], [1293, 151], [2971, 678], [3010, 225], [3069, 131]], "atoms_Å": "Hf 0.000 0.000 0.000; C 2.575 1.302 -0.858; N 1.780 0.101 -0.957; C 2.414 -0.897 -1.779; H 2.723 1.781 -1.837; H 3.569 1.097 -0.437; H 2.100 2.036 -0.198; H 3.382 -1.215 -1.366; H 2.600 -0.523 -2.796; H 1.783 -1.784 -1.875; C -2.120 1.656 1.350; N -0.992 1.705 0.450; C -0.739 3.041 -0.024; H -1.969 2.306 2.224; H -3.052 1.972 0.860; H -2.275 0.643 1.735; H 0.094 3.054 -0.732; H -1.612 3.456 -0.546; H -0.493 3.728 0.798; C -0.179 -3.003 0.102; N -0.945 -1.782 0.170; C -2.350 -2.036 0.350; H 0.892 -2.793 0.006; H -0.301 -3.609 1.011; H -0.474 -3.627 -0.754; H -2.553 -2.567 1.292; H -2.920 -1.104 0.363; H -2.756 -2.652 -0.465"}}, {"species": "vinyl", "name": "vinyl radical", "formula": "C2H3", "smiles": "[CH]=C", "spin": "doublet", "⟨S²⟩_in_ωB97M-V": 0.762}], "run_times": ["search over shapes, conformers and spins, with the learned potential OrbMol-v2, 3 runs (5 to 33 atoms): 14 to 484 s each on 4 vCPUs (AMD EPYC).", "PBE0-D3(BJ) relaxations and vibrations, in the DFT code, 2 runs (28 to 33 atoms): 367 to 713 s each on 16 vCPUs (AMD EPYC).", "single points in four functionals, with PBE0's charges and bond orders, in the DFT code, 2 runs (28 to 33 atoms): 234 to 837 s each on 16 vCPUs (AMD EPYC, Intel Xeon).", "PBE0-D3(BJ) relaxations and vibrations, in the DFT code (5 atoms): 19 s on 4 vCPUs (AMD EPYC).", "single points in four functionals, with PBE0's charges and bond orders, in the DFT code (5 atoms): 16 s on 4 vCPUs (AMD EPYC).", "PBE0 single points without and with spin–orbit coupling, in the DFT code (33 atoms): 41 s on 16 vCPUs (AMD EPYC).", "CCSD(T) in a triple-zeta basis, and MP2 in a quadruple-zeta one, in the DFT code (33 atoms): 90 s on one H200.", "PBE0 single points without and with spin–orbit coupling, in the DFT code (28 atoms): 122 s on 8 vCPUs (AMD EPYC).", "CCSD(T) in a triple-zeta basis, and MP2 in a quadruple-zeta one, in the DFT code (28 atoms): 174 s on one H100.", "PBE0 single points without and with spin–orbit coupling, in the DFT code (5 atoms): 5 s on 4 vCPUs (AMD EPYC).", "CCSD(T) in a triple-zeta basis, and MP2 in a quadruple-zeta one, in the DFT code (5 atoms): 8 s on 4 vCPUs (AMD EPYC).", "PBE0-D3(BJ) single points of the two unrelaxed fragments, in the DFT code (28 atoms): 43 s on 8 vCPUs (AMD EPYC)."]}